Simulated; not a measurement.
{"formula": "Y3IrAg2In3", "space_group": "P-62m", "property": "relaxed structure and formation energy", "method": {"name": "r²SCAN", "program": "dft", "known_error": "On alloys and other crystals with few anions or none in our tests, it missed measured formation enthalpies by 0.05 eV per atom and volumes by 1.5% on average. Its competing phases and elements may have used any of our builds. Put on one zero, their energies agreed within 0.13 meV per atom in nine of ten, but about one magnetic run in fifty ended in another state."}, "notes": ["The values with spin–orbit coupling rest on a further run, with no atom moved. All the others leave it out.", "The hull is built from a list of measured and predicted phases of these elements, in the same method. Most of those were relaxed by a learned potential and then loosely by DFT, which in a few left the potential's cell as it was.", "In our tests the cohesive energies of 22 transition metals missed by 0.4 eV per atom on average, and a compound carries its elements' errors in proportion.", "The states at the Fermi level are averaged over about 0.1 eV.", "The formation energy is relative to hcp Y (ferromagnetic in r²SCAN, unlike the real metal; the moments lower that metal by about 40 meV per Y atom), fcc Ir, fcc Ag and tetragonal In.", "Our list of phases has no other structure of this formula, so none was compared."], "structure": {"cell": {"a": 7.666, "c": 4.004}, "sites": [["Y", "3f", 0.3915, 0, 0], ["Ir", "1a", 0, 0, 0], ["Ag", "2d", "1/3", "2/3", 0.5], ["In", "3g", 0.7452, 0, 0.5]], "relaxed_in": "r²SCAN", "before_relaxation": {"source": "a calculated one from the Open Quantum Materials Database", "space_group": "P-62m", "cell": {"a": 7.735, "c": 3.984}, "sites": [["Y", "3f", 0.3921, 0, 0], ["Ir", "1a", 0, 0, 0], ["Ag", "2d", "1/3", "2/3", 0.5], ["In", "3g", 0.7442, 0, 0.5]]}}, "values": {"formation_energy_eV_per_atom": -0.586, "energy_above_hull_meV_per_atom": 25, "cohesive_energy_eV_per_atom": 4.19, "band_gap_eV": 0.0, "states_at_fermi_level_per_eV_per_atom": 0.7, "unenhanced_sommerfeld_coefficient_mJ_per_K2_per_mol_of_atoms": 1.66, "density_g_per_cm3": 8.3, "volume_Å3_per_atom": 22.64, "magnetic_order": "none", "formation_energy_with_spin_orbit_eV_per_atom": -0.587, "band_gap_with_spin_orbit_eV": 0.0, "states_at_fermi_level_with_spin_orbit_per_eV_per_atom": 0.7, "dimensions_of_bonding": 3, "is_polar": false, "nearest_neighbours_Å": {"Ir–In": 2.8, "Ag–In": 2.9, "Y–Ir": 3.0}, "neighbours": {"Y": "1 Ir at 3.00 Å, 4 Ag at 3.10 Å and 6 In (4 at 3.31 and 2 at 3.37 Å)", "Ir": "6 In at 2.80 Å and 3 Y at 3.00 Å", "Ag": "3 In at 2.90 Å and 6 Y at 3.10 Å", "In": "2 Ir at 2.80 Å, 2 Ag at 2.90 Å, 6 Y (4 at 3.31 and 2 at 3.37 Å) and 2 In at 3.38 Å"}, "lowest_mixture_of_other_formulas": [{"formula": "YAg2In", "space_group": "Fm-3m", "share_of_atoms": 0.444, "formation_energy_eV_per_atom": -0.41, "structure_is_from": "the Materials Project"}, {"formula": "Y11Ir4In9", "space_group": "Cmmm", "share_of_atoms": 0.286, "formation_energy_eV_per_atom": -0.774, "structure_is_from": "Alexandria"}, {"formula": "Y3Ir2In4", "space_group": "P-6", "share_of_atoms": 0.25, "formation_energy_eV_per_atom": -0.767, "structure_is_by_analogy": true}, {"formula": "Y2Ir2In", "space_group": "Immm", "share_of_atoms": 0.02, "formation_energy_eV_per_atom": -0.849, "structure_is_from": "OQMD"}], "energy_above_that_mixture_meV_per_atom": 25}, "notes_on_the_results": {"notes": ["DFT reaches this structure both by itself and after a learned potential has taken the relaxation's first steps. No distortion of lower symmetry was looked for, except any that an order of spins or orbitals brings, so the crystal may be unstable against one.", "No lower state came from starting with parallel or opposed spins."]}, "run_times": {"relaxation_and_ground_state": ["The learned potential PET-MAD, first guess at the structure, which DFT may not use (9 atoms): 15 s on 4 vCPUs (AMD EPYC).", "r²SCAN single point, 20 runs (9 atoms): from 8 s (225 k-points, light settings) to 37 s (225 k-points, spin-polarised, light settings) on 4 vCPUs (AMD EPYC), summing to 6.7 min.", "r²SCAN single point, 8 runs (18 atoms, spin-polarised, light settings): from 14 s (5×5×5 k-mesh) to 40 s (180 k-points) on 16 vCPUs (AMD EPYC), summing to 3.6 min.", "r²SCAN relaxation, 3 runs (9 atoms): from 16 s (112 k-points, 4 steps) to 30 s (225 k-points, 6 steps) on 4 vCPUs (AMD EPYC), summing to 70 s.", "r²SCAN relaxation (9 atoms, 588 k-points, 10 steps): 28 s on 16 vCPUs (AMD EPYC).", "r²SCAN single point with band energies (9 atoms, 250 k-points, bands at 120 k-points): 12 s on 16 vCPUs (AMD EPYC).", "r²SCAN single point with density of states (9 atoms, 112 k-points, 896-point k-mesh for the density of states): 24 s on 4 vCPUs (AMD EPYC).", "r²SCAN+SOC single point with density of states (9 atoms, 112 k-points, 896-point k-mesh for the density of states): 26 s on 16 vCPUs (AMD EPYC).", "Together these used 1.8 vCPU-hours."]}}